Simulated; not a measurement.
{"material": "amorphous In₁₄Ge₁₁Te₇₅", "nominal_atomic_percent": {"Ge": 11.0, "In": 14.0, "Te": 75.0}, "how_its_cells_were_made": "A learned potential (a NEP) cooled 6 melts of about 100 atoms (starting temperature 1200 K) at 0.7 K/ps, under 0.3 GPa, and another, PET-MAD, annealed them. VASP, in r²SCAN+rVV10 without spin, then relaxed each glass's atoms and volume at 0 K. The melts were cooled under a load, which was chosen to bring six trial glasses near their measured densities. So fast a quench leaves more disorder than a real glass has, and the composition may really crystallise or unmix.", "cell": "Number 4 of 6. One cell's values scatter about the glass's.", "atoms_in_the_cell": {"Ge": 11, "In": 14, "Te": 75}, "structure": {"method": "A learned potential's quench, last relaxed in r²SCAN+rVV10 by our DFT code.", "cubic_cell_side_angstrom": 15.208, "positions_angstrom": {"Ge": [[9.81, 13.84, 3.2], [5.04, 8.51, 9.05], [7.28, 6.68, 2.26], [0.4, 3.29, 5.26], [8.57, 9.46, 10.64], [10.93, 9.4, 13.53], [1.26, 12.48, 9.41], [0.94, 0.52, 11.9], [9.29, 5.18, 8.96], [14.62, 9.61, 14.6], [12.43, 8.01, 2.11]], "In": [[0.3, 4.65, 12.58], [12.65, 6.86, 11.17], [13.9, 13.2, 7.02], [12.05, 2.04, 2.53], [2.08, 14.52, 5.32], [7.88, 1.13, 2.03], [3.78, 5.22, 6.39], [6.72, 13.76, 5.77], [2.25, 12.36, 13.29], [5.22, 8.57, 5.03], [2.26, 2.78, 9.07], [1.31, 10.51, 4.42], [8.18, 0.6, 12.77], [4.02, 3.03, 12.64]], "Te": [[8.05, 13.62, 1.23], [12.36, 5.86, 6.86], [2.55, 10.67, 1.88], [11.97, 0.12, 10.02], [3.55, 10.71, 6.3], [4.59, 13.63, 14.59], [8.59, 0.48, 4.74], [9.08, 11.22, 13.23], [9.38, 5.2, 5.01], [8.15, 11.36, 6.36], [5.98, 14.64, 8.33], [1.07, 4.82, 7.32], [5.49, 10.14, 12.55], [14.53, 2.92, 1.59], [12.05, 8.28, 8.44], [10.41, 11.82, 4.64], [4.37, 13.19, 4.3], [13.73, 11.71, 0.71], [1.01, 14.83, 7.97], [5.63, 2.55, 1.06], [14.72, 7.56, 0.97], [13.25, 9.73, 12.33], [9.02, 6.52, 0.35], [14.86, 4.96, 3.39], [0.08, 8.09, 5.08], [10.84, 3.43, 12.24], [0.5, 0.61, 14.44], [11.84, 4.44, 9.25], [5.14, 7.6, 11.52], [3.4, 0.71, 11.01], [11.4, 14.36, 7.39], [0.28, 6.61, 10.47], [1.15, 12.86, 0.82], [11.09, 5.74, 1.95], [1.66, 9.16, 11.03], [9.28, 7.79, 8.24], [8.12, 3.75, 7.11], [6.75, 3.02, 13.71], [5.18, 7.6, 0.97], [9.41, 1.53, 10.35], [14.66, 10.88, 8.34], [6.51, 9.99, 0.57], [2.43, 4.55, 14.34], [6.93, 4.56, 3.75], [3.55, 11.57, 10.79], [11.63, 2.86, 5.19], [10.44, 14.84, 14.21], [6.74, 10.53, 3.32], [13.88, 1.53, 6.11], [12.96, 5.24, 13.59], [5.97, 2.43, 9.25], [6.45, 13.73, 12.08], [12.22, 14.44, 2.57], [8.17, 13.59, 9.71], [15.06, 13.36, 11.55], [15.06, 12.97, 4.4], [2.6, 8.58, 8.02], [9.86, 2.7, 0.94], [6.47, 10.69, 8.9], [11.08, 9.91, 0.91], [9.94, 7.31, 12.32], [12.47, 1.25, 13.1], [10.66, 10.85, 9.57], [10.76, 12.93, 11.73], [3.27, 0.87, 15.16], [12.72, 8.92, 4.57], [8.25, 8.24, 4.18], [14.97, 2.53, 10.65], [8.08, 4.75, 11.18], [3.46, 6.63, 3.99], [6.06, 6.84, 7.32], [4.19, 4.64, 10.21], [1.95, 9.45, 13.9], [4.33, 2.32, 6.85], [2.46, 1.96, 4.29]]}}, "density": {"method": "The volume that VASP's r²SCAN+rVV10 gave after the learned potential's quench.", "known_error": "It was about 4% under the measured density in 32 chalcogenide glasses and films.", "g_per_cm3": 5.65}, "thermal_conductivity": {"method": "Calculated by the harmonic theory of Allen and Feldman, in r²SCAN+rVV10 without spin, by our plane-wave PAW DFT code. That relaxed the cell's atoms again at its volume, to 0.003 eV/Å, and found its force constants by perturbation theory, at 300 eV and Γ. They were interpolated to 4×4×4 wavevectors. The long-ranged forces of the Born charges are left out in this cell, where the filled and empty levels at that k-point, which may be a defect's, lie within 0.5 eV, and the levels there are smeared by 0.05 eV. A mode's diffusivity sums its couplings to the others by the heat flux, and we gave that sum's delta function a Gaussian's standard deviation of 0.28 meV, which is four spacings of the lower half of the modes. The modes have Bose–Einstein statistics, and the structure is frozen at every temperature. Anharmonicity, the long free paths of sound waves, any electrons' heat and a film's interfaces are left out.", "known_error": "It usually reads low, and it failed its check on changes. For about 35 chalcogenide glasses and films at room temperature, it gave a median of about 0.75 of the measured value, and 0.6 to 1.15 for eight in ten. Most bulk selenides read about 0.7, as did Ge₂Sb₂Te₅, the best-measured film, while one laboratory's films and two Te-rich glasses mostly read high. It followed the changes among bulk Ge–Ga–Se glasses, but among like tellurides it did worse than assuming none. Other temperatures are unchecked, and many such glasses soften or crystallise below 600 K.", "at_300_k_w_per_m_k": 0.125, "along_x_y_and_z_at_300_k_w_per_m_k": [0.122, 0.13, 0.124], "by_temperature_w_per_m_k": {"100 K": 0.119, "150 K": 0.123, "200 K": 0.124, "250 K": 0.125, "300 K": 0.125, "400 K": 0.126, "500 K": 0.126, "600 K": 0.126}}, "run_times": ["r²SCAN+rVV10 relaxation, perturbation theory and Allen–Feldman sums in our DFT code (100 atoms): 3,130 s on 16 vCPUs (AMD EPYC)."]}